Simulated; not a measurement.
{"step": "HCOOH* → HCO* + OH*", "covered_by": "C6H6*, 2 in the cell, or 1.2 a nm²", "abbreviations": {"C6H6": "benzene, C6H6"}, "face": "Mo(321)", "about": "Part of a network of reactions for the thermal atomic layer deposition of Mo on itself. The slab was cut from the crystal at rev-vdW-DF2's lattice (a = 3.149 Å), and is 8.2 Å thick, with its lowest 45% of atoms held. It has narrow (110) terraces, between close-packed steps. In rev-vdW-DF2's tests of this slab with Cl, CO and an adatom, a finer k-mesh than the energies' moved an energy of adsorption by up to 0.02 eV (0.9%), a wider cell (where the site was the same) by 0.010 eV (0.5%), and more held layers by 0.007 eV (0.4%), where the percentages are of those energies' mean size.", "method": "Plane-wave PAW DFT in our DFT code. rev-vdW-DF2 made the structures and vibrations, from starts that learned potentials proposed, and r²SCAN+rVV10, optB88-vdW and RPBE are single points on those structures. optB88-vdW is close kin to rev-vdW-DF2, so their agreement shows little. RPBE has no dispersion, so it binds large fragments too weakly, to the slab and to each other. A star marks what is adsorbed. Energies are electronic, with no zero-point energy unless they say so. PET-MAD ran with D3 dispersion. The slab is Mo99, with its lowest 45 atoms held, in a cell of 1.67 nm² by 25 Å, with a dipole correction. Its k-mesh is 2×2 shifted for structures and 2×2 shifted for energies, which are extrapolated from a Gaussian smearing of 0.2 eV. Each energy had a search for lower electronic states. rev-vdW-DF2's also tested for a magnet, and the other methods have spin only where it found one. In a bond or a structure the slab's atoms are marked (s) and the layer's (l), and z is from the slab's highest atom under the layer alone. Atoms count as bonded within 1.22 times the sum of their covalent radii plus 0.1 Å, and hollows of different stacking aren't told apart. Wavenumbers are with the slab held still, so by the reduced mass the stretch of a bond to one of its atoms is too low, by up to about half where that atom is much the lighter. The layer is held still too, so the stretch of a heavy atom's bond to one of its light atoms can be several times too low. The layer's copies are spectators, and whatever the equation names is added to them. Every structure has that same count, which stay whole on the slab but are arranged anew, and its energy is taken against the layer alone, as its own search arranged it, which needn't be the lowest way. What is added can squeeze the spectators into the rest of a small cell, which can cost more than on a wide face at this coverage. Only a metal atom that is added, bare or in a complex, may bond to spectators, and not if one of its ligands is their like. Any other bond to one counts as another species, and so as another step. Whether such a layer would form, or last at a process's temperature, isn't tested here. Each reactant and product is at its lowest found, in a cell of its own with the whole layer.", "the_layer_alone_in_rev-vdW-DF2": {"copies_by_their_bonds": {"C to 1 Mo (×2); C to 2 Mo (×4)": 2}}, "search": "The learned potential PET-MAD began 18 scans and 40 guesses with the bonds half made, tried tops in 64 further arrangements of the spectators, and refined the lowest. DFT tried 3 of its lowest paths, and a lower one may exist. Moves between sites, of the spectators too, are taken to be faster than the step.", "known_errors": ["Against 15 barriers of small molecules on Ru, Rh, Ir and NiAl, derived from measurements (three are those of functionals that match molecular beams, one of them RPBE), the mean absolute error was 0.41 eV (46% of the mean size) in rev-vdW-DF2, 0.50 (55%) in r²SCAN+rVV10, 0.35 (39%) in optB88-vdW and 0.16 (18%) in RPBE. On average rev-vdW-DF2 put the 7 from the gas 0.56 eV (77%) too low, the 5 splittings on the surface 0.29 eV (31%) too low and the 3 recombinations 0.28 eV (22%) too high. In rev-vdW-DF2, 29 differences between them of over 0.2 eV (0.87 on average) were 58% off, and 86% had the right sign. So rev-vdW-DF2 missed our pass mark (0.2 eV and 25%, with differences under 50% off and 85% right in sign). RPBE met it. Trends between faces are barely tested. No measured case had a halogen, a precursor or a large ligand, or was on Mo or a silicide.", "That check is of clean faces. Among spectators only two values were checked, water's binding among O on Ru and CO's barrier to burning among O on Rh (with 0.44 of a layer, against the measured 0.5), and the mean absolute error was 0.18 eV (20% of the mean size) in rev-vdW-DF2, 0.33 (37%) in r²SCAN+rVV10, 0.18 (21%) in optB88-vdW and 0.27 (30%) in RPBE. These are too few for a pass.", "A lower arrangement may exist. A fragment that is no step's reactant has seldom had such a start.", "Of 161 random states and tops on covered faces, a search twice as long from another seed found one lower by over 0.1 eV for 29 (18%), by 1.12 eV at most, and only a higher one for 25. It found one for 1 of the 2 that had none.", "In 14 random cases with no spin in the narrower cells, VASP's r²SCAN+rVV10 gave the saddles' heights over their two ends within 0.008 eV of this program's on average (1.0% of their mean size), and 0.04 eV at worst."], "outcome": "The top is a saddle that was converged on DFT's forces, with a negative curvature along its mode. DFT relaxations from its two sides gave the structures before and after it. Those could stop at 0.05 eV/Å, so either may be a shelf and no true minimum.", "top_above_the_reactants_eV": {"covered": {"rev-vdW-DF2": 0.24, "r²SCAN+rVV10": 0.28, "optB88-vdW": 0.18, "RPBE": 0.49, "range": "0.31 eV, 104% of their mean size (0.10 eV without RPBE)"}, "clean": {"rev-vdW-DF2": 0.24, "r²SCAN+rVV10": 0.25, "optB88-vdW": 0.22, "RPBE": 0.52}}, "top_above_the_free_molecule_eV": {"covered": {"rev-vdW-DF2": -1.58, "r²SCAN+rVV10": -1.83, "optB88-vdW": -1.65, "RPBE": -0.58, "range": "1.25 eV, 89% of their mean size (0.25 eV without RPBE)", "signs": "agree"}, "clean": {"rev-vdW-DF2": -1.52, "r²SCAN+rVV10": -1.8, "optB88-vdW": -1.54, "RPBE": -0.54}}, "top_above_the_products_eV": {"covered": {"rev-vdW-DF2": 1.93, "r²SCAN+rVV10": 2.11, "optB88-vdW": 1.91, "RPBE": 1.96, "range": "0.20 eV, 10% of their mean size (0.20 eV without RPBE)"}, "clean": {"rev-vdW-DF2": 2.06, "r²SCAN+rVV10": 2.23, "optB88-vdW": 2.06, "RPBE": 2.16}}, "reaction_energy_eV": {"covered": {"rev-vdW-DF2": -1.69, "r²SCAN+rVV10": -1.83, "optB88-vdW": -1.72, "RPBE": -1.47, "range": "0.36 eV, 21% of their mean size (0.14 eV without RPBE)", "signs": "agree"}, "clean": {"rev-vdW-DF2": -1.83, "r²SCAN+rVV10": -1.98, "optB88-vdW": -1.85, "RPBE": -1.63}}, "rise_of_the_top_from_the_clean_face_eV": {"rev-vdW-DF2": -0.06, "r²SCAN+rVV10": -0.02, "optB88-vdW": -0.1, "RPBE": -0.04, "range": "0.08 eV, of values near zero (0.08 eV without RPBE)", "signs": "too near zero to tell"}, "rates": {"about": "By transition-state theory, at kT/h over the highest in free energy of the top and the two sides, with no tunnelling, diffusion or count of equivalent paths. Where two fragments meet, a constant is per site, and is to be multiplied by both coverages. The adsorbate's atoms vibrate harmonically on a rigid slab, with imaginary modes and those under 50 cm⁻¹ raised to that, which understates the entropy of what is loosely bound. They leave out the layer's own vibrations and the entropy of its arrangements.", "°C": [200, 300, 400], "forward": {"rev-vdW-DF2_zero_point_change_to_the_top_eV": -0.06, "rev-vdW-DF2_prefactor_over_the_top_at_300_°C_per_s": "4.5e+12", "log10_rate_constant_per_s": {"rev-vdW-DF2": [10.7, 11.1, 11.4], "r²SCAN+rVV10": [10.3, 10.8, 11.1], "optB88-vdW": [11.3, 11.6, 11.8], "RPBE": [8.0, 8.9, 9.5], "range": [3.3, 2.7, 2.3], "range_without_RPBE": [1.0, 0.8, 0.7]}}, "backward": {"rev-vdW-DF2_zero_point_change_to_the_top_eV": 0.02, "rev-vdW-DF2_prefactor_over_the_top_at_300_°C_per_s": "6.2e+12", "log10_rate_constant_per_s": {"rev-vdW-DF2": [-8.0, -4.4, -1.8], "r²SCAN+rVV10": [-9.9, -5.9, -3.1], "optB88-vdW": [-7.7, -4.1, -1.6], "RPBE": [-8.3, -4.6, -2.0], "range": [2.2, 1.8, 1.5], "range_without_RPBE": [2.2, 1.8, 1.5]}}, "from_the_gas": {"about": "Of an ideal gas that is trapped at every collision, and then either leaves or takes this step, on 15 sites a nm². It assumes a free way to where the path begins, which may be a ready hole in the layer, so the real chance may be orders of magnitude lower.", "collisions_per_site_and_s_at_10_Pa": [12000.0, 11000.0, 10000.0], "log10_chance_per_collision_if_the_way_in_is_free": {"rev-vdW-DF2": [0.0, 0.0, 0.0], "r²SCAN+rVV10": [0.0, 0.0, 0.0], "optB88-vdW": [0.0, 0.0, 0.0], "RPBE": [0.0, -0.1, -0.2], "range": [0.0, 0.1, 0.2], "range_without_RPBE": [0.0, 0.0, 0.0]}}}, "in_rev-vdW-DF2": {"apart": {"HCOOH*": "O to 1 Mo (×2); C to 2 Mo", "HCO*": "C to 3 Mo; O to 2 Mo", "OH*": "O to 2 Mo"}, "along_the_path": {"before": {"eV_against_the_top_on_the_structures_mesh": -0.16, "parting_C2–O4_Å": 1.52, "bonded": "O to 2 Mo; C to 1 Mo; O to 1 Mo"}, "top": {"eV_against_the_top_on_the_structures_mesh": 0.0, "parting_C2–O4_Å": 1.9, "bonded": "O to 2 Mo; C to 2 Mo; O to 1 Mo"}, "after": {"eV_against_the_top_on_the_structures_mesh": -0.75, "parting_C2–O4_Å": 3.23, "bonded": "O to 2 Mo; C to 2 Mo; O to 1 Mo"}}, "at_the_top": {"bonds_to_the_slab_Å": {"O1–Mo(s)": [2.18, 2.2], "C2–Mo(s)": [2.17, 2.62], "O4–Mo(s)": [2.16]}, "own_bonds_Å": {"O1–C2": 1.35, "C2–H3": 1.1, "O4–H5": 0.98}, "bader_charge_e": -1.2, "bader_charges_e": {"O1": -1.14, "C2": 0.4, "H3": 0.04, "O4": -1.03, "H5": 0.53}, "work_function_eV": {"the_layer_alone": 3.82, "with_it": 3.84}, "wavenumbers_cm-1": "353i 115 140 220 353 355 407 450 622 809 966 1062 1213 2912 3506", "to_the_nearest_spectators_Å": ["O4–H(l) 2.69", "H5–H(l) 3.45"], "structure_Å": "O1 0.00 0.00 1.49; C2 0.49 -1.23 1.23; H3 0.45 -1.89 2.12; O4 2.37 -0.97 1.32; H5 2.69 -1.89 1.43; Mo(s) -1.59 -0.24 -0.02; Mo(s) 0.88 1.22 -0.09; Mo(s) 0.42 -1.92 -0.83; Mo(s) 2.82 -0.55 -0.75; H(l) 4.32 0.75 2.01; H(l) 5.41 -3.77 2.41"}}, "notes": ["Some of the clean face's values are from a cell of another width."], "doubts": ["The barrier to getting through the layer from the gas has no estimate here, and may be what limits this step."], "run_times": ["a search for a fragment's layers with the learned potential PET-MAD (207 atoms): 6,317 s on 16 vCPUs (AMD EPYC).", "anneals by molecular dynamics, and relaxations with a learned potential, and not DFT (123 atoms): 147 s on one shared H100.", "relaxations with a learned potential, and not DFT (123 atoms): 2 s on one shared H100.", "rev-vdW-DF2 relaxation of a slab in our DFT code, 4 runs (123 atoms): 201 to 451 s each on 16 vCPUs (AMD EPYC).", "rev-vdW-DF2 single point on a slab in our DFT code, with a search for lower electronic states, 4 runs (123 to 128 atoms): 87 to 1,463 s each on 16 vCPUs (AMD EPYC, Intel Xeon).", "a search for a fragment's poses with the learned potential PET-MAD (104 atoms): 499 s on 16 vCPUs (Intel Xeon).", "a search for a step's saddles with the learned potential PET-MAD, 2 runs (104 to 128 atoms): 621 to 1,996 s each on 16 vCPUs (AMD EPYC, Intel Xeon).", "a search for a fragment's poses among spectators with the learned potential PET-MAD (128 atoms): 425 s on 16 vCPUs (Intel Xeon).", "rev-vdW-DF2 search for a saddle and its ends in our DFT code, with the learned potential PET-MAD choosing the steps (128 atoms): 2,381 s on 16 vCPUs (AMD EPYC).", "r²SCAN+rVV10 single point on a slab in our DFT code, with a search for lower electronic states, 2 runs (123 to 128 atoms): 258 to 324 s each on 16 vCPUs (AMD EPYC, Intel Xeon).", "optB88-vdW single point on a slab in our DFT code, with a search for lower electronic states, 2 runs (123 to 128 atoms): 144 to 179 s each on 16 vCPUs (Intel Xeon).", "RPBE single point on a slab in our DFT code, with a search for lower electronic states, 2 runs (123 to 128 atoms): 43 to 156 s each on 16 vCPUs (AMD EPYC, Intel Xeon).", "rev-vdW-DF2 force constants of an adsorbate by finite differences in our DFT code (128 atoms): 3,422 s on 16 vCPUs (Intel Xeon)."]}